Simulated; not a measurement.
{"formula": "BaIrCu2", "space_group": "R-3m", "property": "optical response and colour of a metal", "method": {"name": "r²SCAN", "program": "dft", "known_error": "In our tests on 21 metals, its reflectance near 633 nm missed the measured one by 4 percentage points in the median, but by 19 to 28 in copper, TiN and AuAl₂, and in an earlier test by 38 in VN."}, "notes": ["The spectrum is that of independent particles, without local fields or spin–orbit coupling. The free electrons' damping isn't calculated, but taken as 0.1 eV. The transitions between bands are smeared by 0.1 eV, and their lifetimes, which would smooth peaks and dips, are left out.", "A reflectance is a flat surface's at normal incidence, and the colour is that of its mirror reflection in daylight. They and ε are means over polarisations. The film is free-standing and has that mean ε, and the sunlight is AM1.5G. The sphere is far smaller than the wavelength, and a value for a range is a mean over photon energy.", "r²SCAN puts the filled d bands of Cu too high, so any transitions from them begin too low, in a true metal by some tenths of an eV.", "The lowest plasmon is taken as the first energy at which ε₁ rises through zero with an ε₂ under 2, or under 5 if that zero is sharp. The strongest peak of energy loss can lie far higher."], "values": {"unscreened_plasma_energy_of_free_electrons_eV": 3.78, "least_unscreened_plasma_energy_over_polarisations_eV": 2.39, "polarisation_of_plasmon_and_onset": "across c", "lowest_plasmon_eV": 6.36, "interband_onset_eV": null, "reflectance_percent": {"450 nm": 51, "550 nm": 48, "633 nm": 50, "650 nm": 50}, "permittivity_at_633_nm": {"ε1": 1.4, "ε2": 17}, "interband_ε2": {"0.5 eV": 16, "0.75 eV": 31, "1 eV": 25, "1.25 eV": 19, "1.5 eV": 18, "2 eV": 17, "3 eV": 9.4, "5 eV": 4.2}, "colour_CIELAB": {"L*": 76, "a*": 1, "b*": -2, "C*": 2}, "sunlight_absorbed_by_an_opaque_piece_percent": 48, "daylight_through_a_10_nm_film_percent": 28, "width_of_hyperbolic_range_eV": 0.0, "absorption_of_a_small_sphere_in_water_um2_per_um3": {"400 to 700 nm": 15, "700 to 1350 nm": 5.0}, "mean_interband_ε2_from_800_to_2500_nm": 23}, "structure": {"cell": {"a": 4.297, "c": 16.187}, "sites": [["Ba", "3a", 0, 0, 0], ["Ir", "3b", 0, 0, 0.5], ["Cu", "6c", 0, 0, 0.1854]], "relaxed_in": "r²SCAN", "starting_structure": "a calculated one from the Alexandria database"}, "ground_state": {"method": "r²SCAN", "program": "dft", "energy_above_hull_meV_per_atom": 75, "magnetic_order": "none"}, "notes_on_the_results": {"notes": ["The free electrons' plasma energy is 3.78 eV (4.3 across c and 2.4 along c). The plasmon is given for light polarised across c, where the crystal conducts best. That polarisation's ε₁ first rises through zero at 0.64 eV, but with an ε₂ of 39 that is too damped to count as a plasmon. The lowest zero that is sharp, or has little loss, is the plasmon at 6.36 eV. By axis, the lowest plasmons are: 6.36 eV (a zero at 0.64 eV is too damped) across c and none under 8 eV (a zero at 0.62 eV is too damped) along c.", "Up to 8 eV, the mean ε₂ of the transitions between bands has a local peak of 33 at 0.8 eV. For light polarised across c, the ε₂ of the transitions between bands is already over 1 at 0.3 eV, the lowest energy that is looked at, so no onset is given. A clear window, in which it stays under 1 just above the plasmon, is looked for only where the plasmon lies under 5 eV.", "At 633 nm, by axis, ε is −2.2 + 20i across c and 8.5 + 11i along c. Depending on the polarisation, it reflects 56% across c and 38% along c, a contrast of 18 points.", "Between 0.5 and 5 eV, a small sphere of it in water absorbs with its most prominent peak at 4.94 eV, where its cross-section for each volume is 120 μm² per μm³ and ε is −2.3 + 3.1i for the polarisation that absorbs most. The sphere's plasmon needs ε₁ near −3.5 and a small ε₂.", "From 0.80 eV to 4.41 eV, ε₁ is negative for one polarisation and positive for another, and that is the widest of several such stretches. But to count as hyperbolic it has to be larger in size than ε₂ in both, and no such range is 0.05 eV wide. Within that stretch it comes nearest at 3.48 eV, where ε is −5.1 + 6.5i across c and 6.6 + 8.6i along c."]}, "run_times": {"this_property": ["r²SCAN single point with independent-particle optics (4 atoms, 700 k-points, 175-point k-mesh for the optics, 69 bands, k·p interpolation between the k-points): 35 s on 4 vCPUs (AMD EPYC)."]}}